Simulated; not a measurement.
{"series": "Crystals in P6_3/mmc with 2 Cu, 2 La and 2 X in the primitive cell: Hall coefficients", "what_changes": "the element X, and at times its site or the structure's type", "about": "These values are gathered from the members' own records, and the series may have further members that aren't given here. A pair of members is compared in the methods that have both. The methods disagree on it if two put it in opposite orders, each by more than any stated margin, and it's otherwise too close to tell if one is within that margin. Signs are counted likewise. A percentage is null where the mean size is within the margin. Agreement between methods doesn't show that they're right.", "quantities": [{"quantity": "the mean weak-field Hall coefficient at 295 K, for equal mean free paths, in 1e-10 m³/C", "methods_and_checks": ["Plane-wave PAW DFT, on perfect crystals at zero pressure, some of which may really be disordered, or stable only at another pressure or temperature. The main method is r²SCAN. Every method takes the main one's 0 K lattice. The transport is semiclassical, and the scattering isn't calculated: all states are assumed to have equal paths. The mean is a third of the Hall tensor's trace, and is negative for electrons. Our Hall coefficients missed their lab check, which was fixed beforehand for equal paths. In 15 nonmagnetic compounds at room temperature, two of them silicides and none an aluminide, the main method's differed from the measured ones by a median 59%, with one sign wrong, and 5 of 14 elements' signs were wrong too. For equal times the compounds' differed by 57%, with no sign wrong. With the phonons' own scattering they differed by 39%, with no sign wrong, in the 14 that gave a value. Most of the measurements are of films or were read off figures, and three doubtful ones were left out. Other studies of three of our worst misses, which we looked for only afterwards, differ from those used by up to tenfold and lie nearer to ours, so these figures may overstate our errors up to twofold."], "members": [{"member": "LaCuSi (P6_3/mmc)", "note": "The mean Hall coefficient's sign depends on the scattering: r²SCAN's for equal paths is the opposite of that for equal times, and so may be wrong. In r²SCAN its ρλ differs 2.3-fold between directions, so a polycrystal's Hall coefficient can lie far from this mean.", "r²SCAN": -10.7, "PBEsol": -8.13, "LAK": -12.2, "HSE06": -14.3, "r²SCAN with spin–orbit coupling": -11.5}, {"member": "LaCuSn (P6_3/mmc)", "note": "The mean Hall coefficient's sign depends on the scattering: r²SCAN's for equal paths is the opposite of that for equal times, and so may be wrong. In r²SCAN its bands' parts of the mean Hall coefficient for equal paths nearly cancel, so unequal scattering could change even its sign. In r²SCAN its ρλ differs 2.7-fold between directions, so a polycrystal's Hall coefficient can lie far from this mean.", "r²SCAN": -7.21, "PBEsol": -4.21, "LAK": -5.12, "HSE06": -5.47, "r²SCAN with spin–orbit coupling": -10.2}, {"member": "LaCuPb (P6_3/mmc)", "note": "The mean Hall coefficient's sign depends on the scattering: r²SCAN's for equal paths is the opposite of that for equal times, and so may be wrong. In r²SCAN its bands' parts of the mean Hall coefficient for equal paths nearly cancel, so unequal scattering could change even its sign. In r²SCAN its ρλ differs 2-fold between directions, so a polycrystal's Hall coefficient can lie far from this mean.", "r²SCAN": -5.24, "PBEsol": -4.0, "LAK": -4.41, "HSE06": -4.55, "r²SCAN with spin–orbit coupling": -14.1}], "agreement": {"margin": 0.05, "all methods": {"on_each_member's_sign": {"agree": 3, "disagree": 0}, "on_each_pair's_order": {"agree": 1, "disagree": 2}}, "PBEsol against r²SCAN": {"on_each_member's_sign": {"agree": 3, "disagree": 0}, "on_each_pair's_order": {"agree": 3, "disagree": 0}, "mean_difference": 2.27, "mean_absolute_difference_as_percent_of_the_mean_size": 29.4, "mean_absolute_difference_in_changes_between_members_as_percent_of_their_mean_size": 32.2}, "LAK against r²SCAN": {"on_each_member's_sign": {"agree": 3, "disagree": 0}, "on_each_pair's_order": {"agree": 3, "disagree": 0}, "mean_difference": 0.473, "mean_absolute_difference_as_percent_of_the_mean_size": 19.1, "mean_absolute_difference_in_changes_between_members_as_percent_of_their_mean_size": 65.8}, "HSE06 against r²SCAN": {"on_each_member's_sign": {"agree": 3, "disagree": 0}, "on_each_pair's_order": {"agree": 3, "disagree": 0}, "mean_difference": -0.39, "mean_absolute_difference_as_percent_of_the_mean_size": 26.0, "mean_absolute_difference_in_changes_between_members_as_percent_of_their_mean_size": 97.8}, "r²SCAN with spin–orbit coupling against r²SCAN": {"on_each_member's_sign": {"agree": 3, "disagree": 0}, "on_each_pair's_order": {"agree": 1, "disagree": 2}, "mean_difference": -4.22, "mean_absolute_difference_as_percent_of_the_mean_size": 54.6, "mean_absolute_difference_in_changes_between_members_as_percent_of_their_mean_size": 147.6}}}, {"quantity": "the mean weak-field Hall coefficient at 295 K, for equal relaxation times, in 1e-10 m³/C", "methods_and_checks": ["Plane-wave PAW DFT, on perfect crystals at zero pressure, some of which may really be disordered, or stable only at another pressure or temperature. The main method is r²SCAN. Every method takes the main one's 0 K lattice. The transport is semiclassical, and the scattering isn't calculated: all states are assumed to have equal times. The mean is a third of the Hall tensor's trace, and is negative for electrons. Our Hall coefficients missed their lab check, which was fixed beforehand for equal paths. In 15 nonmagnetic compounds at room temperature, two of them silicides and none an aluminide, the main method's differed from the measured ones by a median 59%, with one sign wrong, and 5 of 14 elements' signs were wrong too. For equal times the compounds' differed by 57%, with no sign wrong. With the phonons' own scattering they differed by 39%, with no sign wrong, in the 14 that gave a value. Most of the measurements are of films or were read off figures, and three doubtful ones were left out. Other studies of three of our worst misses, which we looked for only afterwards, differ from those used by up to tenfold and lie nearer to ours, so these figures may overstate our errors up to twofold."], "members": [{"member": "LaCuSi (P6_3/mmc)", "note": "The mean Hall coefficient's sign depends on the scattering: r²SCAN's for equal paths is the opposite of that for equal times, and so may be wrong. In r²SCAN its ρλ differs 2.3-fold between directions, so a polycrystal's Hall coefficient can lie far from this mean.", "r²SCAN": 12.7, "PBEsol": 8.64, "LAK": 13.4, "HSE06": 15.4, "r²SCAN with spin–orbit coupling": 12.2}, {"member": "LaCuSn (P6_3/mmc)", "note": "The mean Hall coefficient's sign depends on the scattering: r²SCAN's for equal paths is the opposite of that for equal times, and so may be wrong. In r²SCAN its bands' parts of the mean Hall coefficient for equal paths nearly cancel, so unequal scattering could change even its sign. In r²SCAN its ρλ differs 2.7-fold between directions, so a polycrystal's Hall coefficient can lie far from this mean.", "r²SCAN": 33.3, "PBEsol": 15.6, "LAK": 27.0, "HSE06": 20.9, "r²SCAN with spin–orbit coupling": 25.9}, {"member": "LaCuPb (P6_3/mmc)", "note": "The mean Hall coefficient's sign depends on the scattering: r²SCAN's for equal paths is the opposite of that for equal times, and so may be wrong. In r²SCAN its bands' parts of the mean Hall coefficient for equal paths nearly cancel, so unequal scattering could change even its sign. In r²SCAN its ρλ differs 2-fold between directions, so a polycrystal's Hall coefficient can lie far from this mean.", "r²SCAN": 35.7, "PBEsol": 14.5, "LAK": 28.0, "HSE06": 21.9, "r²SCAN with spin–orbit coupling": 13.0}], "agreement": {"margin": 0.05, "all methods": {"on_each_member's_sign": {"agree": 3, "disagree": 0}, "on_each_pair's_order": {"agree": 2, "disagree": 1}}, "PBEsol against r²SCAN": {"on_each_member's_sign": {"agree": 3, "disagree": 0}, "on_each_pair's_order": {"agree": 2, "disagree": 1}, "mean_difference": -14.3, "mean_absolute_difference_as_percent_of_the_mean_size": 52.6, "mean_absolute_difference_in_changes_between_members_as_percent_of_their_mean_size": 74.5}, "LAK against r²SCAN": {"on_each_member's_sign": {"agree": 3, "disagree": 0}, "on_each_pair's_order": {"agree": 3, "disagree": 0}, "mean_difference": -4.43, "mean_absolute_difference_as_percent_of_the_mean_size": 18.0, "mean_absolute_difference_in_changes_between_members_as_percent_of_their_mean_size": 36.5}, "HSE06 against r²SCAN": {"on_each_member's_sign": {"agree": 3, "disagree": 0}, "on_each_pair's_order": {"agree": 3, "disagree": 0}, "mean_difference": -7.83, "mean_absolute_difference_as_percent_of_the_mean_size": 35.4, "mean_absolute_difference_in_changes_between_members_as_percent_of_their_mean_size": 71.7}, "r²SCAN with spin–orbit coupling against r²SCAN": {"on_each_member's_sign": {"agree": 3, "disagree": 0}, "on_each_pair's_order": {"agree": 2, "disagree": 1}, "mean_difference": -10.2, "mean_absolute_difference_as_percent_of_the_mean_size": 37.5, "mean_absolute_difference_in_changes_between_members_as_percent_of_their_mean_size": 96.5}}}, {"quantity": "the transverse magnetoresistance at 295 K, in 10 T and for a path of 10 nm, in %", "methods_and_checks": ["Plane-wave PAW DFT, on perfect crystals at zero pressure, some of which may really be disordered, or stable only at another pressure or temperature. The main method is r²SCAN. Every method takes the main one's 0 K lattice. The transport is semiclassical, and the scattering isn't calculated: all states are assumed to have equal paths. It's a mean over three axes at right angles, and has no lab check."], "members": [{"member": "LaCuSi (P6_3/mmc)", "note": "In LAK the program warned that the magnetoresistance hadn't converged for some directions of the field.", "r²SCAN": 2.0, "PBEsol": 2.3, "LAK": 2.0, "HSE06": 1.8, "r²SCAN with spin–orbit coupling": 2.6}, {"member": "LaCuSn (P6_3/mmc)", "r²SCAN": 2.1, "PBEsol": 2.9, "LAK": 2.6, "HSE06": 2.8, "r²SCAN with spin–orbit coupling": 1.9}, {"member": "LaCuPb (P6_3/mmc)", "r²SCAN": 3.2, "PBEsol": 3.0, "LAK": 3.5, "HSE06": 3.5, "r²SCAN with spin–orbit coupling": 1.5}], "agreement": {"margin": 0.01, "all methods": {"on_each_member's_sign": {"agree": 3, "disagree": 0}, "on_each_pair's_order": {"agree": 0, "disagree": 3}}, "PBEsol against r²SCAN": {"on_each_member's_sign": {"agree": 3, "disagree": 0}, "on_each_pair's_order": {"agree": 3, "disagree": 0}, "mean_difference": 0.3, "mean_absolute_difference_as_percent_of_the_mean_size": 17.8, "mean_absolute_difference_in_changes_between_members_as_percent_of_their_mean_size": 83.3}, "LAK against r²SCAN": {"on_each_member's_sign": {"agree": 3, "disagree": 0}, "on_each_pair's_order": {"agree": 3, "disagree": 0}, "mean_difference": 0.267, "mean_absolute_difference_as_percent_of_the_mean_size": 11.0, "mean_absolute_difference_in_changes_between_members_as_percent_of_their_mean_size": 41.7}, "HSE06 against r²SCAN": {"on_each_member's_sign": {"agree": 3, "disagree": 0}, "on_each_pair's_order": {"agree": 3, "disagree": 0}, "mean_difference": 0.267, "mean_absolute_difference_as_percent_of_the_mean_size": 16.4, "mean_absolute_difference_in_changes_between_members_as_percent_of_their_mean_size": 75.0}, "r²SCAN with spin–orbit coupling against r²SCAN": {"on_each_member's_sign": {"agree": 3, "disagree": 0}, "on_each_pair's_order": {"agree": 0, "disagree": 3}, "mean_difference": -0.433, "mean_absolute_difference_as_percent_of_the_mean_size": 34.2, "mean_absolute_difference_in_changes_between_members_as_percent_of_their_mean_size": 191.7}}}]}